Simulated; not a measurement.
{"material": "amorphous SiO₂/largely crystalline HfO₂ with an oxide layer of 75% Sr and 25% Nd", "family": "dipole layers between amorphous silica and largely crystalline hafnia", "design": {"dopant": "Nd", "codopant": "Sr", "share": 75}, "added_cations_1e14_per_cm2": {"Nd": 1.81, "Sr": 5.44}, "method": "Learned potentials made this structure. NEP89 quenched the two films, and PET-MAD relaxed them, and then, with every mass set to 25 u, melted the middle of the stack at 5000 K, held it at 3200 K for 4.5 ps, cooled it to 1400 K in 9 ps and then to 100 K, and relaxed it. r²SCAN in our DFT code at 500 eV (PAW, Γ point, dipole correction) then relaxed it for up to 12 steps, towards 0.12 eV/Å. Atoms tagged 0 stayed where the potentials put them, and those tagged 2 moved as one body. The undoped stacks' and crystalline oxides' values were calculated beforehand in our DFT code, with the same PAW files. A threshold shift is the vacuum step of a blank, which is the same stack with a layer of HfO₂, less this stack's. The learned potential is poor for open 4f shells, so it melted La in place of Nd, and only the DFT relaxation tells the two apart. There Nd is trivalent, with its 4f electrons held in the core, so their levels are left out of the gap.", "check_against_measurements": "This method missed its check: for six elements, differences between mean shifts were 0.32 V off, where 0.25 was allowed and predicting no change gives 0.44. That supports a large change's direction, and not its size. The other quantities are unchecked. No measured shift was compared for Nd. Measured with Sr alone, in other stacks: the most negative of five caps of unknown dose (Kirsch et al., Applied Physics Letters, 2008), whose shifts were 0.25 to 0.6 V in size (Sivasubramani et al., VLSI Symposium 2007).", "limits": "There is no silicon channel, gate metal or fixed charge, and the layer was put at the interface by hand. The potentials have no explicit long-range electrostatics. PET-MAD's energies favour large dipoles more than r²SCAN's do, so it probably exaggerates differences between layers. The slab's free faces can set its gap. The melt's height is fixed by an assumed volume for each oxide, which the added thickness mostly repeats.", "note": "This is one small glass. Its step scatters from glass to glass by 0.6 to 1.2 V, depending on the layer, so only the mean of many is a prediction. A state's shares are as our DFT code divides it among the atoms, and another division would give other shares.", "caution": "Some of these results are doubtful; see the notes after them.", "zero_of_the_shifts": "The blank only adds HfO₂ to HfO₂, which should shift nothing, yet its vacuum step lies 0.26 ± 0.05 V from that of the stack with no layer, for an unknown cause. So the zero of these shifts is unsure by about that much, and those from the blank were mostly more negative than the measured ones.", "threshold_shift_of_all_cells_V": {"mean": -0.955, "standard_error": 0.083, "cells": 128, "mean_from_the_stack_with_no_layer": -0.69}, "r2SCAN": {"vacuum_step_hafnia_less_silica_eV": 0.325, "slab_gap_eV": 3.758, "highest_filled_state_shares": {"Si": 0.02, "O": 0.95, "Hf": 0.01, "Sr": 0.02, "Nd": 0.0}, "lowest_empty_state_shares": {"Si": 0.21, "O": 0.69, "Hf": 0.0, "Sr": 0.07, "Nd": 0.03}, "threshold_shift_V": -1.852, "largest_force_left_eV_per_angstrom": 0.063, "dopants": {"Nd": {"effective_coordination_number": 4.41, "oxygen_bond_angstrom": 2.339, "share_of_its_oxygens_on_Si": 0.7, "share_of_its_oxygens_on_Hf": 0.3}, "Sr": {"effective_coordination_number": 4.8, "oxygen_bond_angstrom": 2.527, "share_of_its_oxygens_on_Si": 0.65, "share_of_its_oxygens_on_Hf": 0.42}}, "Si_O_Si_bridges": 41, "oxygens_on_one_Si": 14, "O_O_bonds": 0}, "structure_from_the_learned_potentials": {"cell_angstrom": [10.5, 10.5, 29.0], "elements": "Si Si O O Si O Si O Si Si O O O O O O Si O O Si O O Si O O O O O Si O O O O Si O O Si Si O O Si O Si Si O O Si Si O O O O O O Si O O O O O O O Si O O Si O Si Si O O Si O O O Hf Hf O Hf Hf O Hf Hf O O O O O O Hf O O O O O O O O O Hf Hf O O O Hf Hf O O O Hf O O O O Hf O Hf O O Hf Hf O Hf Hf Hf Hf O O O O O Hf O Hf O O O O O Hf O O O Hf Sr O O Sr Nd O Sr Sr O O O O Sr O Sr O Nd", "tags": "10101111000111100010000110110000000110011110001110101001110001100001000111221222111212212211122122212112111212222121112212112121112222112121112211111111111111111", "positions_angstrom": [[0.188, 2.868, 12.12], [3.743, 7.962, 6.213], [1.658, 6.083, 16.323], [6.683, 7.696, 8.108], [1.511, 7.559, 15.548], [1.193, 7.761, 9.621], [4.152, 9.982, 12.15], [2.714, 5.642, 9.242], [7.82, 4.75, 7.266], [2.595, 2.684, 7.542], [5.491, 1.182, 6.379], [8.875, 10.194, 14.228], [4.672, 8.422, 11.811], [2.563, 10.073, 12.188], [4.782, 0.407, 10.907], [7.615, 5.301, 8.784], [2.109, 6.927, 8.522], [10.08, 1.79, 8.378], [6.263, 6.644, 10.586], [6.416, 6.373, 8.992], [4.412, 10.348, 8.341], [3.906, 3.559, 7.861], [4.159, 0.345, 6.805], [6.863, 9.781, 9.849], [4.701, 10.486, 13.576], [9.396, 4.462, 7.102], [4.214, 3.611, 13.066], [7.506, 2.027, 13.698], [6.806, 7.455, 6.496], [1.114, 6.364, 7.39], [6.284, 1.548, 8.876], [2.072, 2.208, 8.978], [2.573, 7.153, 5.361], [4.028, 4.717, 8.982], [5.128, 5.672, 8.329], [7.675, 2.25, 16.293], [10.466, 8.845, 9.355], [6.64, 1.864, 7.31], [7.368, 5.939, 6.24], [2.9, 5.737, 12.286], [8.697, 0.973, 13.291], [1.835, 3.248, 12.259], [7.978, 9.625, 11.028], [9.496, 8.738, 6.568], [3.752, 9.564, 5.913], [1.523, 3.654, 6.869], [6.683, 2.662, 15.085], [0.732, 1.38, 9.419], [4.11, 4.061, 10.496], [0.493, 5.216, 5.173], [7.342, 8.575, 12.109], [6.892, 3.44, 7.033], [5.197, 2.014, 15.284], [9.544, 8.254, 8.129], [1.056, 6.641, 5.798], [9.408, 8.927, 10.587], [0.779, 10.247, 9.267], [0.232, 1.859, 10.841], [3.296, 7.754, 7.777], [2.926, 1.389, 6.652], [8.011, 1.134, 6.913], [8.309, 0.526, 11.751], [3.223, 4.232, 11.937], [10.473, 7.84, 5.616], [5.292, 7.533, 5.88], [9.605, 1.288, 6.884], [10.063, 10.273, 6.503], [5.546, 0.236, 9.502], [0.107, 3.94, 6.165], [7.954, 8.522, 6.026], [10.096, 2.412, 5.776], [6.041, 7.563, 11.955], [8.772, 9.027, 19.546], [8.567, 0.526, 18.1], [2.128, 4.001, 22.01], [8.848, 0.5, 23.392], [7.346, 2.279, 18.368], [4.846, 7.506, 21.817], [3.601, 0.502, 23.402], [6.262, 2.252, 22.291], [6.029, 4.013, 18.12], [2.034, 9.217, 18.427], [2.106, 2.286, 18.122], [10.098, 4.004, 21.806], [0.754, 2.28, 20.074], [10.097, 0.503, 21.81], [4.897, 2.256, 23.768], [6.021, 9.31, 20.12], [4.847, 0.506, 21.814], [1.014, 5.752, 22.292], [1.878, 2.058, 16.072], [8.732, 2.254, 19.911], [8.58, 3.975, 18.091], [10.096, 7.504, 21.807], [2.127, 7.504, 22.012], [0.775, 0.52, 18.22], [10.145, 2.255, 23.766], [7.705, 9.253, 23.816], [7.704, 5.748, 23.821], [7.192, 9.39, 18.342], [6.262, 9.252, 22.294], [3.259, 4.064, 17.989], [6.642, 4.232, 14.717], [2.454, 2.253, 23.827], [9.992, 7.467, 19.795], [9.907, 0.532, 19.686], [3.52, 5.76, 19.875], [2.455, 9.253, 23.826], [0.764, 9.298, 20.169], [3.599, 7.502, 23.404], [7.376, 0.502, 22.0], [4.847, 4.01, 21.816], [2.127, 0.502, 22.014], [3.5, 9.25, 19.916], [1.014, 2.252, 22.295], [6.004, 2.263, 20.103], [7.26, 5.662, 18.304], [6.02, 5.714, 20.135], [10.146, 9.249, 23.766], [8.85, 7.499, 23.393], [9.933, 3.961, 19.667], [7.703, 2.25, 23.815], [4.58, 0.514, 19.664], [4.674, 7.495, 19.671], [1.013, 9.252, 22.295], [2.083, 5.772, 18.383], [7.377, 4.002, 22.002], [3.311, 7.532, 18.076], [7.117, 9.15, 16.335], [5.971, 0.538, 18.138], [7.373, 7.5, 22.008], [3.599, 4.002, 23.403], [10.146, 5.75, 23.763], [8.85, 4.0, 23.391], [0.793, 5.661, 20.147], [3.476, 2.241, 19.724], [4.896, 5.753, 23.778], [0.722, 4.007, 18.076], [2.454, 5.753, 23.823], [4.632, 4.0, 19.625], [8.195, 6.381, 16.645], [8.748, 5.902, 19.656], [4.898, 9.255, 23.772], [6.26, 5.75, 22.299], [1.723, 7.783, 12.427], [10.186, 1.782, 13.335], [6.192, 6.625, 13.239], [10.287, 0.505, 16.062], [8.172, 7.911, 14.851], [9.644, 4.05, 12.151], [9.924, 4.786, 16.1], [7.182, 4.239, 12.382], [2.8, 7.63, 14.56], [3.307, 0.375, 17.944], [0.07, 7.439, 14.708], [0.741, 7.474, 18.319], [4.891, 10.134, 16.014], [6.191, 7.497, 18.266], [4.308, 5.663, 14.613], [1.494, 9.009, 16.368], [3.165, 1.796, 14.104]]}, "structure_after_r2SCAN": {"cell_angstrom": [10.5, 10.5, 29.0], "elements": "Si Si O O Si O Si O Si Si O O O O O O Si O O Si O O Si O O O O O Si O O O O Si O O Si Si O O Si O Si Si O O Si Si O O O O O O Si O O O O O O O Si O O Si O Si Si O O Si O O O Hf Hf O Hf Hf O Hf Hf O O O O O O Hf O O O O O O O O O Hf Hf O O O Hf Hf O O O Hf O O O O Hf O Hf O O Hf Hf O Hf Hf Hf Hf O O O O O Hf O Hf O O O O O Hf O O O Hf Sr O O Sr Nd O Sr Sr O O O O Sr O Sr O Nd", "tags": "10101111000111100010000110110000000110011110001110101001110001100001000111221222111212212211122122212112111212222121112212112121112222112121112211111111111111111", "positions_angstrom": [[0.406, 2.904, 12.198], [3.743, 7.962, 6.213], [2.297, 6.004, 15.984], [6.683, 7.696, 8.108], [2.115, 7.525, 15.293], [1.228, 7.794, 9.597], [4.35, 9.926, 12.152], [2.714, 5.641, 9.238], [7.82, 4.75, 7.266], [2.595, 2.684, 7.542], [5.491, 1.182, 6.379], [9.215, 10.058, 13.969], [4.746, 8.351, 11.742], [2.784, 10.16, 12.349], [4.864, 0.362, 10.877], [7.615, 5.301, 8.784], [2.109, 6.927, 8.522], [10.08, 1.79, 8.378], [6.322, 6.626, 10.578], [6.416, 6.373, 8.992], [4.412, 10.348, 8.341], [3.906, 3.559, 7.861], [4.159, 0.345, 6.805], [6.937, 9.773, 9.768], [5.1, 10.389, 13.474], [9.396, 4.462, 7.102], [4.481, 3.589, 12.98], [7.715, 1.928, 13.511], [6.806, 7.455, 6.496], [1.114, 6.364, 7.39], [6.284, 1.548, 8.876], [2.072, 2.208, 8.978], [2.573, 7.153, 5.361], [4.028, 4.717, 8.982], [5.128, 5.672, 8.329], [8.115, 2.127, 16.017], [10.47, 8.84, 9.368], [6.64, 1.864, 7.31], [7.368, 5.939, 6.24], [3.005, 5.651, 12.22], [8.931, 0.89, 13.153], [2.065, 3.131, 12.282], [8.03, 9.608, 10.973], [9.496, 8.738, 6.568], [3.752, 9.564, 5.913], [1.523, 3.654, 6.869], [6.989, 2.542, 14.949], [0.719, 1.426, 9.448], [4.187, 4.014, 10.439], [0.493, 5.216, 5.173], [7.374, 8.609, 12.073], [6.892, 3.44, 7.033], [5.542, 1.862, 15.211], [9.544, 8.254, 8.129], [1.056, 6.641, 5.798], [9.408, 8.801, 10.574], [0.729, 10.281, 9.358], [0.24, 2.075, 10.803], [3.296, 7.754, 7.777], [2.926, 1.389, 6.652], [8.011, 1.134, 6.913], [8.498, 0.511, 11.592], [3.395, 4.166, 11.927], [10.473, 7.84, 5.616], [5.292, 7.533, 5.88], [9.605, 1.288, 6.884], [10.063, 10.273, 6.503], [5.594, 0.205, 9.473], [0.107, 3.94, 6.165], [7.954, 8.522, 6.026], [10.096, 2.412, 5.776], [6.136, 7.525, 11.96], [9.481, 8.92, 19.176], [9.214, 0.422, 17.758], [2.848, 3.89, 21.667], [9.568, 0.389, 23.049], [7.998, 2.156, 18.072], [5.566, 7.395, 21.474], [4.321, 0.391, 23.059], [6.982, 2.14, 21.948], [6.688, 3.902, 17.791], [2.707, 9.124, 18.142], [2.728, 2.182, 17.867], [10.819, 3.893, 21.463], [1.462, 2.185, 19.701], [10.818, 0.392, 21.467], [5.617, 2.144, 23.425], [6.724, 9.191, 19.79], [5.567, 0.395, 21.471], [1.735, 5.641, 21.949], [2.294, 2.013, 15.808], [9.432, 2.136, 19.594], [9.252, 3.823, 17.744], [10.816, 7.392, 21.464], [2.847, 7.393, 21.669], [1.412, 0.393, 17.896], [10.865, 2.144, 23.423], [8.425, 9.142, 23.473], [8.424, 5.637, 23.478], [7.855, 9.284, 18.025], [6.982, 9.141, 21.951], [3.92, 3.974, 17.645], [6.858, 4.112, 14.607], [3.174, 2.141, 23.484], [10.681, 7.355, 19.465], [10.564, 0.405, 19.351], [4.2, 5.664, 19.547], [3.176, 9.142, 23.483], [1.456, 9.18, 19.841], [4.32, 7.391, 23.06], [8.097, 0.391, 21.657], [5.567, 3.898, 21.473], [2.847, 0.391, 21.67], [4.202, 9.139, 19.587], [1.734, 2.141, 21.952], [6.691, 2.148, 19.768], [7.941, 5.524, 17.933], [6.718, 5.588, 19.791], [10.866, 9.137, 23.423], [9.571, 7.388, 23.05], [10.6, 3.86, 19.331], [8.424, 2.139, 23.472], [5.253, 0.421, 19.351], [5.383, 7.378, 19.338], [1.733, 9.14, 21.952], [2.752, 5.672, 18.082], [8.097, 3.891, 21.658], [4.024, 7.435, 17.722], [7.7, 8.983, 16.042], [6.611, 0.399, 17.822], [8.094, 7.389, 21.665], [4.32, 3.891, 23.06], [10.866, 5.638, 23.42], [9.57, 3.888, 23.048], [1.484, 5.572, 19.819], [4.161, 2.158, 19.408], [5.617, 5.642, 23.435], [1.392, 3.959, 17.766], [3.174, 5.642, 23.48], [5.31, 3.907, 19.295], [8.829, 6.179, 16.221], [9.451, 5.794, 19.253], [5.619, 9.144, 23.429], [6.98, 5.639, 21.956], [2.043, 7.762, 12.319], [10.393, 1.724, 13.274], [6.429, 6.574, 13.204], [10.881, 0.297, 15.726], [8.695, 7.758, 14.563], [9.959, 4.157, 12.419], [10.625, 4.585, 15.736], [7.399, 4.226, 12.363], [3.389, 7.609, 14.296], [3.927, 0.306, 17.655], [0.65, 7.492, 14.478], [1.428, 7.372, 17.982], [5.41, 9.894, 15.792], [6.904, 7.362, 17.954], [4.639, 5.502, 14.681], [2.156, 8.962, 16.106], [3.594, 1.702, 13.981]]}, "notes_on_the_results": {"known_limit": "Where our DFT code holds a lanthanide's 4f shell in the core, it uses pslibrary's PAW files with an added f projector. That projector was set by agreement with VASP, so a repeat in VASP isn't wholly independent. "}, "run_times": ["melt and quench of 2 cells with the learned potential PET-MAD, 64 runs (161 atoms): 1,930 to 5,712 s each on 4 vCPUs (AMD EPYC, Intel Xeon).", "r²SCAN relaxation in our DFT code, 128 runs (161 atoms): 146 to 1,354 s each on 16 vCPUs (AMD EPYC, Intel Xeon).", "HSE06 single point in our DFT code, 4 runs (161 atoms): 535 to 1,103 s each on 16 vCPUs (AMD EPYC, Intel Xeon)."]}